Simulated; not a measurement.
{"formula": "Sc5SeS5", "space_group": "C2/m", "property": "electric field gradients and quadrupole couplings", "method": {"name": "r²SCAN", "program": "dft", "known_error": "In our tests on 74 crystals, 83 quadrupole couplings of various elements lay typically 10% from the measured ones, and within 25% four times in five, though small ones can be far off."}, "notes": ["The gradients are for atoms at rest. Vzz is the tensor's principal value of largest size. A coupling is the size of eQVzz/h, for the isotope's tabulated quadrupole moment Q (Stone, IAEA, INDC(NDS)-0833, 2021). A site's number counts its element's sites in the structure's order."], "caution": "Some of these results are doubtful; see the notes after them.", "structure": {"cell": {"a": 11.686, "b": 5.246, "c": 7.414, "beta": 108.2}, "sites": [["Sc", "2a", 0, 0, 0], ["Sc", "4i", 0.3315, 0, 0.6529], ["Sc", "4i", 0.3368, 0, 0.1813], ["Se", "2b", 0, 0.5, 0], ["S", "2d", 0, 0.5, 0.5], ["S", "4i", 0.1654, 0, 0.3316], ["S", "4i", 0.1722, 0, 0.8412]], "relaxed_in": "r²SCAN", "starting_structure": "a calculated one from the Alexandria database"}, "values": {"sites": {"Sc1": {"Vzz_1e21_V_per_m2": -0.6, "asymmetry": 0.83, "Vzz_axis": "along b (towards a neighbouring Se)", "isotope": "45Sc", "quadrupole_coupling_size_MHz": 3.17, "highest_NQR_line_MHz": 0.629}, "Sc2": {"Vzz_1e21_V_per_m2": 0.46, "asymmetry": 0.9, "Vzz_axis": "along b (towards a neighbouring S)", "isotope": "45Sc", "quadrupole_coupling_size_MHz": 2.44, "highest_NQR_line_MHz": 0.478}, "Sc3": {"Vzz_1e21_V_per_m2": 1.59, "asymmetry": 0.15, "Vzz_axis": "along b (towards a neighbouring S)", "isotope": "45Sc", "quadrupole_coupling_size_MHz": 8.48, "highest_NQR_line_MHz": 1.81}, "Se": {"Vzz_1e21_V_per_m2": 1.46, "asymmetry": 0.13}, "S1": {"Vzz_1e21_V_per_m2": -3.69, "asymmetry": 0.25, "isotope": "33S", "quadrupole_coupling_size_MHz": 6.2, "highest_NQR_line_MHz": 3.13}, "S2": {"Vzz_1e21_V_per_m2": -1.86, "asymmetry": 0.23, "isotope": "33S", "quadrupole_coupling_size_MHz": 3.12, "highest_NQR_line_MHz": 1.57}, "S3": {"Vzz_1e21_V_per_m2": -2.12, "asymmetry": 0.05, "isotope": "33S", "quadrupole_coupling_size_MHz": 3.55, "highest_NQR_line_MHz": 1.78}}}, "ground_state": {"method": "r²SCAN", "program": "dft", "energy_above_hull_meV_per_atom": 42, "magnetic_order": "none"}, "notes_on_the_results": {"notes": ["At Sc1, a coarser mesh of k-points changes the gradient by 7%.", "At Sc2, a coarser mesh of k-points changes the gradient by 6%.", "At Se, S1, S2 and S3, a coarser mesh of k-points may change the gradient by up to a quarter, or by 0.04 × 10²¹ V/m² where it is small.", "Where the asymmetry is near 1, Vzz's sign and axis say little."]}, "run_times": {"this_property": ["r²SCAN single point with electric field gradients, 2 runs (11 atoms): 9 s (450 k-points) and 14 s (972 k-points) on 16 vCPUs (AMD EPYC)."]}}